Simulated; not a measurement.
{"formula": "Sr3Mn2O6", "space_group": "I4/mmm", "property": "infrared spectrum", "method": {"name": "r²SCAN+U (U = 1.7 eV on Mn), from the harmonic vibrations at Γ and the Born charges, with those charges from Berry phases, and with the electronic permittivity in HSE06", "program": "dft", "known_error": "In our tests of r²SCAN on 200 measured infrared and Raman lines of 41 crystals, half of the frequencies were within 1.6% and nine in ten within 7%, soft ones worst, but no intensity was compared with a measurement; none of those tests was on a magnet."}, "notes": ["In our tests HSE06's electronic permittivity was 5% below the measured one in MnO, and 7 to 25% below PBEsol+U's in four oxides.", "By symmetry, the optical modes are 4A1g + B1g + 5Eg, seen in Raman spectra alone; 4A2u + 5Eu, seen in infrared spectra alone; and B2u, seen in neither.", "Only a few kinds of bond are examined in naming a mode's motion, so it may also stretch others.", "The magnetic order has less symmetry than the atoms, and the modes are averaged over its domains, so any splitting that it causes is left out.", "The lines are at their harmonic, transverse frequencies. Stability away from Γ wasn't calculated. Intensities are areas, averaged over directions and for a mole of the formula as it's written. A relative one has the largest as 100, and is null where symmetry forbids the line. Brackets give the direction of the field that is absorbed. Only the main shares of the kinetic energy are given.", "The remaining notes are on the crystal's structure and ground state.", "In our tests on oxides, the gap in r²SCAN with a U missed measured ones by 0.5 eV on average, and was about as often too wide as too narrow.", "r²SCAN+U can choose the wrong magnetic order, or give one to a crystal that really has none."], "caution": "The crystal's structure or ground state is in some doubt; see the notes after the results.", "values": {"infrared_active_lines": 9, "strongest_line_cm-1": 546, "its_intensity_km_per_mol": 3944, "total_intensity_km_per_mol": 10386, "highest_polar_longitudinal_frequency_cm-1": 731, "lines": [{"frequency_cm-1": 95, "symmetry": "Eg", "relative_intensity": null, "raman_active": true, "kinetic_energy": "Sr 72%, Mn 19%"}, {"frequency_cm-1": 111, "symmetry": "Eu (⊥ c)", "relative_intensity": 3, "raman_active": false, "kinetic_energy": "Sr 91%"}, {"frequency_cm-1": 157, "symmetry": "Eg", "relative_intensity": null, "raman_active": true, "kinetic_energy": "Mn 40%, O 32%, Sr 28%"}, {"frequency_cm-1": 168, "symmetry": "A2u (∥ c)", "relative_intensity": 4, "raman_active": false, "kinetic_energy": "Sr 69%, O 19%"}, {"frequency_cm-1": 176, "symmetry": "A1g", "relative_intensity": null, "raman_active": true, "kinetic_energy": "Sr 58%, Mn 28%"}, {"frequency_cm-1": 180, "symmetry": "Eu (⊥ c)", "relative_intensity": 19, "raman_active": false, "kinetic_energy": "Sr 45%, O 33%, Mn 22%"}, {"frequency_cm-1": 197, "symmetry": "A1g", "relative_intensity": null, "raman_active": true, "kinetic_energy": "Mn 48%, Sr 41%"}, {"frequency_cm-1": 204, "symmetry": "B2u", "relative_intensity": null, "raman_active": false, "kinetic_energy": "O 100%"}, {"frequency_cm-1": 217, "symmetry": "A2u (∥ c)", "relative_intensity": 10, "raman_active": false, "kinetic_energy": "Sr 68%, Mn 17%"}, {"frequency_cm-1": 228, "symmetry": "Eu (⊥ c)", "relative_intensity": 10, "raman_active": false, "kinetic_energy": "O 74%, Mn 19%"}, {"frequency_cm-1": 249, "symmetry": "Eg", "relative_intensity": null, "raman_active": true, "kinetic_energy": "O 90%"}, {"frequency_cm-1": 256, "symmetry": "B1g", "relative_intensity": null, "raman_active": true, "kinetic_energy": "O 100%"}, {"frequency_cm-1": 355, "symmetry": "Eu (⊥ c)", "relative_intensity": 76, "raman_active": false, "kinetic_energy": "O 74%, Mn 24%"}, {"frequency_cm-1": 361, "symmetry": "Eg", "relative_intensity": null, "raman_active": true, "kinetic_energy": "O 76%, Mn 24%"}, {"frequency_cm-1": 366, "symmetry": "A2u (∥ c)", "relative_intensity": 19, "raman_active": false, "kinetic_energy": "O 55%, Mn 44%"}, {"frequency_cm-1": 409, "symmetry": "A1g", "relative_intensity": null, "raman_active": true, "kinetic_energy": "O 90%"}, {"frequency_cm-1": 519, "symmetry": "A2u (∥ c)", "relative_intensity": 21, "raman_active": false, "kinetic_energy": "O 91%", "motion": "stretches Mn–O"}, {"frequency_cm-1": 546, "symmetry": "Eg", "relative_intensity": null, "raman_active": true, "kinetic_energy": "O 92%", "motion": "stretches Mn–O"}, {"frequency_cm-1": 546, "symmetry": "Eu (⊥ c)", "relative_intensity": 100, "raman_active": false, "kinetic_energy": "O 92%", "motion": "stretches Mn–O"}, {"frequency_cm-1": 560, "symmetry": "A1g", "relative_intensity": null, "raman_active": true, "kinetic_energy": "O 86%", "motion": "stretches Mn–O"}]}, "structure": {"cell": {"a": 3.807, "c": 20.427}, "sites": [["Sr", "2a", 0, 0, 0], ["Sr", "4e", 0, 0, 0.1843], ["Mn", "4e", 0, 0, 0.4029], ["O", "4e", 0, 0, 0.3045], ["O", "8g", 0, 0.5, 0.0839]], "relaxed_in": "r²SCAN+U (U = 1.7 eV on Mn)", "starting_structure": "a calculated one from the Alexandria database"}, "ground_state": {"method": "r²SCAN+U", "program": "dft", "energy_above_hull_meV_per_atom": 27, "magnetic_order": "antiferromagnetic"}, "notes_on_the_results": {"notes": ["The Born charges, as means over directions and each element's atoms, are 2.49 for Sr, 3.64 for Mn and −2.46 for O. A line's dipole needn't follow from the mean Born charges, since their principal values run from 1.83 to 4.55 for Mn and from −4.44 to −1.39 for O.", "The remaining notes are on the crystal's structure and ground state.", "Another structure of this formula, one built by analogy with a form of Sr₃Co₂O₆, in space group R-3c, lies 23 meV per atom below the crystal.", "In rougher runs, whose k-points may differ, another magnetic order lies only 1.7 meV per Mn above the one that is given, and has a gap in r²SCAN+U that is about 0.8 eV narrower."]}, "run_times": {"this_property": ["r²SCAN+U finite-difference Γ-point phonons with their ground state (22 atoms, 72 k-points, spin-polarised): 3.6 min on 16 vCPUs (Intel Xeon).", "r²SCAN+U single point with Berry-phase polarisation, 15 runs (22 atoms, 7×7×7 k-mesh, spin-polarised): 20 s to 3.2 min each on 16 vCPUs, summing to 18 min.", "HSE06 single point (22 atoms, 32 k-points, spin-polarised): 2.6 min on 16 vCPUs (AMD EPYC).", "HSE06 DFPT permittivity and Born charges with their ground state (22 atoms, 32 k-points, further k-points of its own for the field's response, spin-polarised): 3.0 min on 32 vCPUs (AMD EPYC).", "Together these used 8.1 vCPU-hours."]}}